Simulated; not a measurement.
{"title": "A matched pair for the selective deposition of Mo: Mo(PhEt)₂, with butanal as the inhibitor, on W(110) and on Si₃N₄", "precursor": "Mo(PhEt)₂ [bis(ethylbenzene)molybdenum]", "inhibitor": "butanal", "co-reactant": "H₂ [hydrogen]", "series": ["Selective deposition: each precursor, after butanal, on two surfaces. The first is bare W(110), and the second is amorphous Si₃N₄ with 4.3 NH₂ and 4.3 NH per nm²", "Selective deposition: Mo(PhEt)₂ [bis(ethylbenzene)molybdenum], after each inhibitor, on two surfaces. The first is bare W(110), and the second is amorphous Si₃N₄ with 4.3 NH₂ and 4.3 NH per nm²"], "method": "Plane-wave PAW DFT, on periodic slabs. Learned potentials quenched any glass and proposed the poses and paths, and r²SCAN+rVV10 refined the lowest, so it gives the structures, bond lengths and charges. The other functionals' energies are single points on those structures, with hybrids only where the slab has a gap. A lower pose or path may exist, and only a few sorts of first reaction were searched. On a layer those were up to three sorts at what is left of the surface, and one attack on the inhibitor.", "known_errors": "Such calculations failed our test of whether they predict a measured selectivity. A kinetic rule, which we fixed beforehand, turned their energies into a call of growth on one surface, on the other, or with no selectivity. It was right for 22 of 50 published cases (44%), where always saying “no selectivity” is right for 25. Of the 25 selective cases it got 6 and had 3 backwards, and it called 9 of the other 25 selective. Where all the functionals agreed it was right for 19 of 38. On 24 further cases it got 11, as does that same guess. This tests the slabs, the energies and that rule together, and says nothing of any one energy's accuracy. The simpler comparisons of rates that are given here weren't tested themselves, and neither they nor the methods' agreement should be read as a forecast of whether or where a film grows. Each surface is one small, ideal patch, which is taken to stay as it is. A rate is that of the most reactive site that was found, however scarce, so a face with few such sites can seem as reactive as one with many. Steps, grain boundaries, dirt, later reactions, the precursor's decomposition in the gas and the growth of nuclei are left out, so a ratio of first steps' rates isn't a film's selectivity. This method's transition states missed our check against measurements: r²SCAN+rVV10 put 18 of 19, mostly of small molecules on silicon and metals, lower against the gas than experiments do, and was off by 0.38 eV on average (76% of their mean size, or 3.7 decades in a rate at 250 °C), and rev-vdW-DF2 by 0.30 eV (59%). A second check judged r²SCAN+rVV10's mean errors by pass marks that we fixed beforehand. Its measurements are mostly of small molecules, and its desorptions mostly of weakly bound ones, near 200 K. The 55 free-energy barriers to desorption from metals were 22% off, mostly too high, which passes, but is no better than guessing one value for all (rev-vdW-DF2 was 30% off, mostly too low, and misses). Without Au and Ag r²SCAN+rVV10's error is 32%, which would miss. The 31 on bare oxides and graphite were 18% off, which passes (rev-vdW-DF2 was 29% off, and misses). The 20 prefactors of desorption were 1.5 decades off, mostly too high, which only just passes, but is no better than guessing one value for all. The 16 free-energy barriers to a first reaction on metals were 26% off, mostly too low, which misses (rev-vdW-DF2 was 26% off, mostly too low, and misses). The 14 free-energy barriers to a layer's decomposition on metals were 51% off, mostly too high, which misses, and is no better than guessing one value for all (rev-vdW-DF2 was 50% off, and misses). The worst was four times too high, in a perfect layer that left its fragments no free site, and 3 more layers gave no value. The 10 chances that a precursor reacts at a collision were 4.2 decades off, too high in 8, which misses, and is no better than guessing one value for all (rev-vdW-DF2 was 4.0 decades off, too high in 8, and misses). About half of those references are our estimates from the dose that saturates a face, whereas the calculation is for its best site. The 12 chances that H₂ or CH₄ reacts at a collision with a metal were 1.6 decades off, too high in 12, which passes (rev-vdW-DF2 was 1.0 decades off, too high in 10, and passes). The 43 full layers' densities were 27% off, which misses. On metals the outcome was right for 42 of 43 molecules that react on heating, and 18 of 27 that leave whole, which misses. Another 5 of its slowest cases hadn't ended. No rate was checked for a precursor of Mo, Ru or Hf, on a native oxide, or for any precursor on a layer. The Si₃N₄ slab isn't in its lowest form. The values here count from the slab as it was prepared, unless they say otherwise.", "definitions": "Energies are electronic ones, in eV, with no zero-point term. A binding energy, a top and a reaction energy count from the surface and the molecule apart, and are negative where they lie lower. A reaction's top is its highest saddle, or what stands in for one, and its products may lie higher still. Its barrier is that top above the whole molecule's bound state, as it's given. No barrier was searched between that state and the gas or a path's start, so the desorption barrier is taken as the binding's size. A reaction's values are those of the site where its path was followed, and its product may lie lower at another. A table of the fastest reaction's rates takes each method's own fastest at each temperature. But on a layer each reaction's way in from the gas was followed too, and gives the top where it's the harder step. A layer's loss counts from the intact layer, with any co-reactant apart. It's that of one of the better-held molecules, so a weaker one may go sooner, and the last ones later. A method that has no value for it is given r²SCAN+rVV10's in the fates. Those and the uptakes are a freshly dosed layer's, before any co-reactant. A star marks what is bound to the surface, and ·H a molecule or ligand that has taken up a hydrogen.", "rates": {"about": "Rates are by transition-state theory, from each named method's energies on r²SCAN+rVV10's structures, with a value for each temperature. The spread is the range of the methods' logarithms. rev-vdW-DF2 and optB88-vdW are close kin, so their agreement shows little. Gases are ideal, with their translation, rigid rotation, symmetry number and spin. Calculated vibrations are r²SCAN+rVV10's harmonic ones, of the whole molecule and of the surface's light atoms that it engages. A small imaginary one counts as real, and any under 50 cm⁻¹ is raised to that. Estimated vibrations come from a rule of ours, which turns a gas's rigid motions into soft vibrations and is fitted to calculated ones, so their prefactors are only typical ones. On 919 calculated states, most of them outside that fit, it misses the free energy's thermal part by 12% on average (about 13-fold in a rate at 280 °C), and by far more with bulky ligands, so it's shifted to match a like calculated state where there is one. For a bulky precursor that is bonded or reacting on an insulator's layer, that shift instead comes from fits of ours to how tightly its structure is held, made on about 4,000 calculated states. With each face left out in turn, they miss those states' thermal part by 5% on average (about threefold in a rate at 250 °C). They're less sure in the most crowded states, and at a top that is no saddle. On a conductor's layer the same fits are used, and are less sure, since they were made on insulators. They're corrected there by half of their mean miss on the clean face, for that precursor or else for others. Every site is taken to cover 0.2 nm², to match the calculated one, to ignore its neighbours and to trap each molecule that strikes it while it's empty. Desorption follows from that by detailed balance. “At once” marks a constant over kT/h, about 10¹³ s⁻¹, where this theory fails and no spread is given. A reaction's rate is how fast an unreacted site is converted for good, if that were its only reaction. A product can fall back until its by-product leaves, or until a further step uses it up, which is assumed to take a second. Only the time that a site spends unreacted is counted, so a rate can exceed that step's. A layer's group that leaves as a molecule counts as lost only once it's in the gas. An H atom that splits off an arriving molecule on a metal is assumed not to return. The rate includes the wait for a molecule, so it can't exceed the collisions, and methods that all reach that limit may still differ on the barrier. Tunnelling, other conformers and a weakly bound molecule's free gliding are left out, so the spread isn't the whole error. These are single steps on an ideal face, and not rates of growth.", "celsius": [150, 250, 350], "pressures_Pa": {"precursor": 10, "inhibitor": 100, "co-reactant": 100}}, "surfaces": {"W(110)": {"is": "bare W(110)", "work_function_eV": {"r²SCAN+rVV10": 4.99}}, "Si₃N₄": {"is": "amorphous Si₃N₄ with 4.3 NH₂ and 4.3 NH per nm²", "note": "This is one patch of 1.2 nm² of one glass, whose sites differ from each other and from other patches'. Its top has tetrahedra that share an edge, which may be unusually reactive.", "slab's_band_edges_from_the_vacuum_eV": {"r²SCAN+rVV10": {"highest_filled": -4.53, "lowest_empty": -0.76}, "HSE06-D3(BJ)": {"highest_filled": -5.15, "lowest_empty": -0.75}}}}, "precursor_on_the_clean_surfaces": {"W(110)": {"doubts": ["Some of these results are doubtful; see the notes after them."], "whole_molecule": {"held_by": "4 bonds between its Mo and the face's W and 9 bonds between its C and the face's W", "shortest_distances_Å": {"its Mo to the face's W": 2.65, "its C to the face's W": 2.22}, "its_most_stretched_bond": "Mo–C, by 135%", "bader_charge_of_the_bound_molecule_e": -1.42, "binding_energy_eV": {"r²SCAN+rVV10": -4.71, "rev-vdW-DF2": -4.07, "optB88-vdW": -3.85, "spread": "0.86 eV (18%)"}, "vibrations": "calculated", "desorption": {"log10_rate_constant_per_second": {"r²SCAN+rVV10": [-39.1, -28.1, -20.8], "rev-vdW-DF2": [-31.5, -22.0, -15.6], "optB88-vdW": [-28.8, -19.8, -13.8], "spread": [10.3, 8.3, 7.0]}}}, "fastest_reaction_by_r²SCAN+rVV10_at_250_C": {"equation": "Mo(PhEt)₂ → C₁₆H₁₉Mo* + H*, by C–H scission", "doubts": ["Its top is the highest structure on the lowest way through all that DFT's search calculated, and may be no true saddle.", "Some of these results are doubtful; see the notes after them."], "sort": "scission of one of its C–H bonds", "lengths_at_its_top_Å": {"C–H, parting": 1.53}, "bader_charge_of_the_gas's_atoms_at_its_end_e": -2.12, "reaction_energy_eV": {"r²SCAN+rVV10": -5.21, "rev-vdW-DF2": -4.49, "optB88-vdW": -4.25, "spread": "0.96 eV (18%)"}, "vibrations": "calculated", "notes_on_the_results": {"doubts": ["An approximate top stands in for its transition state, so its rate is rough.", "On its path the molecule comes near its periodic image, so the values include that contact.", "Its reaction energy is that of a lower form of the product, to which no way was calculated."]}}, "notes_on_the_results": {"doubts": ["The bound molecule comes within 1.8 Å of its periodic image, so its energy includes that contact.", "The bound molecule has a bond far longer than in the gas (Mo–C, by 135%), so it's only loosely called whole. Its binding, and the barriers that count from it, are those of a molecule that has already opened or partly come apart."]}}}, "inhibitor_on_the_clean_surfaces": {"W(110)": {"whole_molecule": {"held_by": "2 bonds between its O and the face's W and 4 bonds between its C and the face's W", "shortest_distances_Å": {"its O to the face's W": 2.07, "its C to the face's W": 2.24}, "its_most_stretched_bond": "C–O, by 20%", "bader_charge_of_the_bound_molecule_e": -1.05, "binding_energy_eV": {"r²SCAN+rVV10": -2.76, "rev-vdW-DF2": -2.35, "optB88-vdW": -2.26, "spread": "0.50 eV (18%)"}, "vibrations": "calculated", "desorption": {"log10_prefactor_per_second_at_250_C": 18.8, "log10_rate_constant_per_second": {"r²SCAN+rVV10": [-13.9, -7.7, -3.4], "rev-vdW-DF2": [-9.1, -3.8, -0.2], "optB88-vdW": [-8.0, -2.9, 0.6], "spread": [5.9, 4.8, 4.0]}}}, "fastest_reaction_by_r²SCAN+rVV10_at_250_C": {"equation": "butanal → C₄H₇O* + H*, by C–H scission", "doubts": ["Some of these results are doubtful; see the notes after them."], "sort": "scission of one of its C–H bonds", "lengths_at_its_top_Å": {"C–H, parting": 1.56}, "bader_charge_of_the_gas's_atoms_at_its_end_e": -1.64, "vibrations": "calculated", "log10_prefactor_per_second_at_250_C": 13.2, "notes_on_the_results": {"doubts": ["By r²SCAN+rVV10 at 250 °C its H could return within a second, so its rate holds only if that H is carried off.", "Its reaction energy is that of a lower form of the product, to which no way was calculated."]}}}, "Si₃N₄": {"cell": "1.16 nm², 105 atoms before the gas, 1×1 k-points and 540 eV", "whole_molecule": {"held_by": "1 hydrogen bond between its O and the face's H", "shortest_distances_Å": {"its O to the face's H": 2.05}, "bader_charge_of_the_bound_molecule_e": -0.04, "binding_energy_eV": {"r²SCAN+rVV10": -0.71, "rev-vdW-DF2": -0.63, "optB88-vdW": -0.8, "HSE06-D3(BJ)": -0.74, "ωB97M-V": -0.75, "spread": "0.17 eV (24%)"}, "vibrations": "calculated", "desorption": {"log10_prefactor_per_second_at_250_C": 17.0, "log10_rate_constant_per_second": {"r²SCAN+rVV10": [9.8, 11.2, 12.1], "rev-vdW-DF2": [10.9, 12.8], "optB88-vdW": [8.8, 10.4, 11.4], "HSE06-D3(BJ)": [9.5, 11.0], "ωB97M-V": [9.4, 10.9, 11.8]}}}, "fastest_reaction_by_r²SCAN+rVV10_at_250_C": {"equation": "butanal → C₄H₈O*, with new covalent bonds", "sort": "a reaction in which the face's Si–N bond parts", "lengths_at_its_top_Å": {"Si–N, parting": 1.89, "O–Si, forming": 2.53, "C–N, forming": 1.55}, "bader_charge_of_the_gas's_atoms_at_its_end_e": -0.49, "vibrations": "calculated", "log10_prefactor_per_second_at_250_C": 11.2}, "other_reactions": [{"equation": "N–H* + butanal → N–(butanal·H)* (one of its paths)", "doubts": ["Some of these results are doubtful; see the notes after them."], "notes_on_the_results": {"doubts": ["At 250 °C its product mostly falls back.", "A neighbouring proton served, and at the path's end its group hasn't got the reacting group's own in return.", "Its reaction energy is that of a lower form of the product, to which no way was calculated."]}}, {"equation": "N–H* + butanal → N–(butanal·H)* (one of its paths)", "doubts": ["Some of these results are doubtful; see the notes after them."], "notes_on_the_results": {"doubts": ["Its reaction energy is that of a lower form of the product, to which no way was calculated."]}}, {"equation": "NH₂* + butanal → N=C₄H₈* + H₂O"}]}}, "inhibitor_layers": {"W(110)": {"form": "a layer of C₄H₇O from butanal, held by O–W and C–W bonds (butanal → C₄H₇O* + ½ H₂)", "height_Å": 5.2, "bonds_to_the_face": {"C–W": {"mean_Å": 2.38}, "O–W": {"for_each_molecule": 1.5, "mean_Å": 2.09}}, "widest_opening_from_above_Å": 1.2, "widest_opening_with_one_missing_Å": 2.7, "energy_of_adding_the_first_eV": {"r²SCAN+rVV10": -2.32, "rev-vdW-DF2": -2.05, "optB88-vdW": -1.98, "spread": "0.34 eV (15%)"}, "loss_by_H₂": {"equation": "C₄H₇O* + H₂ → butanal + H*", "doubts": ["Some of these results are doubtful; see the notes after them."], "reaction_energy_with_the_by_product_in_the_gas_eV": {"r²SCAN+rVV10": 1.38, "rev-vdW-DF2": 1.34, "optB88-vdW": 1.43, "spread": "0.09 eV (7%)"}, "the_same_with_the_product_settled_to_a_lower_form_which_the_rates_do_not_use_eV": {"r²SCAN+rVV10": 1.15, "rev-vdW-DF2": 1.12, "optB88-vdW": 1.2, "spread": "0.08 eV (7%)"}, "vibrations": "calculated", "notes_on_the_results": {"doubts": ["Its saddle is very loose, or another motion's.", "The layer is crowded, in that its weakest molecule gains 0.4 eV less than a lone one in r²SCAN+rVV10. Any one molecule's loss can relieve that, so a fast loss may only thin the layer."]}}}, "Si₃N₄": {"doubts": ["Some of these results are doubtful; see the notes after them."], "height_Å": 5.4, "bonds_to_the_face": {"C–N": {"mean_Å": 1.43}, "O–Si": {"mean_Å": 1.67}}, "face's_protons_left_in_the_cell": {"N–H": 15}, "energy_of_adding_the_first_eV": {"r²SCAN+rVV10": -1.64, "rev-vdW-DF2": -1.47, "optB88-vdW": -1.55, "HSE06-D3(BJ)": -1.67, "ωB97M-V": -1.63, "spread": "0.20 eV (12%)"}, "notes_on_the_results": {"doubts": ["By r²SCAN+rVV10 this form wouldn't be taken up in 100 s at 100 Pa and then stay for a second, between 100 and 300 °C, so the layer may not form.", "The layer that we call full hides 18% of the face, not counting the face's own groups, and has an opening 9.6 Å wide. One more molecule can be added, and only our criterion on its energy stops the layer there."]}}}, "precursor_on_a_full_layer": {"W(110)": {"whole_molecule": {"held_by": "no bond or hydrogen bond, going by distances", "shortest_distances_Å": {"its H to an inhibitor's O": 2.46}, "height_of_its_Mo_above_the_undisturbed_layer's_highest_heavy_atom_Å": 2.8, "bader_charge_of_the_bound_molecule_e": 0.26, "binding_energy_eV": {"r²SCAN+rVV10": -0.81, "rev-vdW-DF2": -0.67, "optB88-vdW": -1.02, "spread": "0.35 eV (43%)"}, "vibrations": "estimated", "desorption": {"log10_prefactor_per_second_at_250_C": 18.4, "log10_rate_constant_per_second": {"r²SCAN+rVV10": [10.2, 11.8, 12.8], "rev-vdW-DF2": [11.8, "at once", "at once"], "optB88-vdW": [7.6, 9.7, 11.1], "spread": [4.2, null, null]}}}, "fastest_reaction_by_r²SCAN+rVV10_at_250_C": {"equation": "Mo(PhEt)₂ → C₁₆H₁₉Mo* + H*, by C–H scission", "doubts": ["Some of these results are doubtful; see the notes after them."], "sort": "scission of one of its C–H bonds", "lengths_at_its_top_Å": {"C–H, parting": 1.58}, "reaction_energy_eV": {"r²SCAN+rVV10": 0.35, "rev-vdW-DF2": 0.7, "optB88-vdW": 0.47, "spread": "0.35 eV (100%)"}, "vibrations": "estimated", "notes_on_the_results": {"doubts": ["By r²SCAN+rVV10 at 250 °C its H could return within a second, so its rate holds only if that H is carried off."]}}}, "Si₃N₄": {"note": "These take the layer as given, though r²SCAN+rVV10 doesn't show it to stay at 150 or 250 or 350 °C.", "cell": "1.16 nm², with 118 atoms in the slab and its layer, 1×1 k-points and a cutoff of 540 eV", "doubts": ["Some of these results are doubtful; see the notes after them."], "not_searched": ["The clean face's reaction N–H* + Mo(PhEt)₂ → N–Mo(PhEt)(PhEt·H)* wasn't searched here."], "whole_molecule": {"held_by": "no bond or hydrogen bond, going by distances", "shortest_distances_Å": {"its C to the face's H": 2.28}, "height_of_its_Mo_above_the_undisturbed_layer's_highest_heavy_atom_Å": -1.4, "bader_charge_of_the_bound_molecule_e": 0.0, "binding_energy_eV": {"r²SCAN+rVV10": -1.11, "rev-vdW-DF2": -0.94, "optB88-vdW": -1.38, "HSE06-D3(BJ)": -1.27, "ωB97M-V": -1.31, "spread": "0.44 eV (40%)"}, "vibrations": "estimated", "desorption": {"log10_prefactor_per_second_at_250_C": 18.4, "log10_rate_constant_per_second": {"r²SCAN+rVV10": [6.5, 8.8, 10.3], "rev-vdW-DF2": [8.6, 11.7], "optB88-vdW": [3.4, 6.3, 8.2], "HSE06-D3(BJ)": [4.7, 7.3, 9.1], "ωB97M-V": [4.2, 6.9, 8.8]}}}, "notes_on_the_results": {"doubts": ["The bound precursor comes within 2.2 Å of its periodic image, so its energy includes that contact."]}}}, "precursor_on_a_layer_with_one_molecule_missing": {"W(110)": {"whole_molecule": {"held_by": "no bond or hydrogen bond, going by distances", "shortest_distances_Å": {"its H to an inhibitor's H": 2.03}, "height_of_its_Mo_above_the_undisturbed_layer's_highest_heavy_atom_Å": 1.3, "bader_charge_of_the_bound_molecule_e": 0.32, "binding_energy_eV": {"r²SCAN+rVV10": -1.12, "rev-vdW-DF2": -0.88, "optB88-vdW": -1.25, "spread": "0.37 eV (33%)"}, "vibrations": "estimated", "desorption": {"log10_prefactor_per_second_at_250_C": 18.4, "log10_rate_constant_per_second": {"r²SCAN+rVV10": [6.5, 8.8, 10.3], "rev-vdW-DF2": [9.3, 11.1, 12.3], "optB88-vdW": [4.9, 7.5, 9.3], "spread": [4.4, 3.6, 3.0]}}}, "fastest_reaction_by_r²SCAN+rVV10_at_250_C": {"equation": "Mo(PhEt)₂ → C₁₆H₁₉Mo* + H*, by C–H scission", "doubts": ["Some of these results are doubtful; see the notes after them."], "sort": "scission of one of its C–H bonds", "lengths_at_its_top_Å": {"C–H, parting": 1.5}, "reaction_energy_eV": {"r²SCAN+rVV10": -1.39, "rev-vdW-DF2": -1.07, "optB88-vdW": -1.35, "spread": "0.32 eV (23%)"}, "vibrations": "estimated", "log10_prefactor_per_second_at_250_C": 12.3, "notes_on_the_results": {"doubts": ["By r²SCAN+rVV10 at 250 °C its H could return within a second, so its rate holds only if that H is carried off."]}}}, "Si₃N₄": "The cell holds one molecule, so this is the clean surface."}}